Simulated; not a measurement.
{"formula": "Sr2PtAgIn4", "space_group": "Amm2", "property": "orbital make-up of the electronic states", "method": {"name": "r²SCAN, with Löwdin's projections of the states", "program": "our DFT code", "known_error": "In our tests on 61 crystals, our DFT code and VASP agreed within 0.05 eV on a centre and 1 point on a share nine times in ten, but another choice of orbitals often changes a share by 10 to 60% of itself, and typically moves a centre by 0.1 eV, or by 0.3 for an early metal's d and 0.7 for a metal's p."}, "notes": ["Our DFT code projects the states on free atoms' orbitals, made orthogonal by Löwdin's method, and our own script averages over energy, so counts and shares are approximate.", "A shell's centre is the mean energy of the middle 80% of its filled states, over all its element's atoms, and its marks are the means around their 10% and 90% points. Its count includes its share of the bonds, so a formally empty shell has one too.", "Energies are from the Fermi level, and states are counted down to −12 eV, or −17 for In 5s and In 5p. A shell may have gaps between its marks, so its centre is a mean and needn't be a level. Weight in a distant band can pull a mark far out, and the centre too.", "Densities of states are of both spins, and are converged to about 5%, except beside narrow peaks and in dips. Those at the Fermi level are averaged over about 0.1 eV, so beside a steep edge they take in its tail.", "The rest of the states lies in shells that aren't named, such as most elements' outer s, or in no orbital, as between the atoms. Most metals' empty p shells aren't projected on, so their neighbours' counts and shares take in part of that weight.", "The empty d shell of Sr is projected on for the shares, and not for the counts.", "The d shell of Sr is wide enough to take in part of the neighbours' states, so its weight at the Fermi level can be too high.", "These states are calculated without spin–orbit coupling, which would split In 5p and Pt 5d."], "structure": {"cell": {"a": 7.861, "b": 4.597, "c": 11.215}, "sites": [["Sr", "2a", 0, 0, 0], ["Sr", "2b", 0.5, 0, 0.1278], ["Pt", "2a", 0, 0, 0.2797], ["Ag", "2b", 0.5, 0, 0.8444], ["In", "4c", 0.1907, 0, 0.7125], ["In", "4c", 0.2985, 0, 0.415]], "relaxed_in": "r²SCAN", "starting_structure": "a calculated one from the Open Quantum Materials Database"}, "values": {"filled_shells": {"Pt 5d": {"electrons_per_atom": 9.2, "centre_eV": -3.13, "lower_mark_eV": -4.3, "upper_mark_eV": -1.9}, "Ag 4d": {"electrons_per_atom": 9.8, "centre_eV": -5.39, "lower_mark_eV": -6.0, "upper_mark_eV": -4.7}, "In 5s": {"electrons_per_atom": 1.3, "centre_eV": -5.52, "lower_mark_eV": -7.9, "upper_mark_eV": -1.6}, "In 5p": {"electrons_per_atom": 2.4, "centre_eV": -2.54, "lower_mark_eV": -6.2, "upper_mark_eV": -0.4}}, "states_at_the_fermi_level_per_eV_per_atom": 0.38, "mean_states_per_eV_per_atom_in_ranges_from_the_fermi_level": {"−1.5 to 0 eV": 0.46, "−0.3 to 0 eV": 0.45, "0 to 0.3 eV": 0.35, "0 to 1.5 eV": 0.35}, "shares_at_the_fermi_level_percent": {"In 5p": 52, "Sr 4d": 22, "In 5s": 9, "Pt 5d": 6, "Ag 4d": 1, "the rest": 9}, "states_at_the_fermi_level_per_eV_per_atom_of_its_element": {"Sr 4d": 0.35, "Pt 5d": 0.18, "Ag 4d": 0.043, "In 5s": 0.068, "In 5p": 0.4}}, "ground_state": {"method": "r²SCAN", "program": "our DFT code", "energy_above_hull_meV_per_atom": 26, "magnetic_order": "none"}, "notes_on_the_results": {"notes": ["Within 1.5 eV of the Fermi level the density of states, per eV and atom and averaged over about 0.1 eV, is highest (0.58) at −1.10 eV. Within 1.5 eV of the Fermi level it is lowest (0.28) at the lower end of that range."]}, "run_times": {"this_property": ["Our DFT code, r²SCAN single point with density of states, 2 runs (8 atoms, 320 k-points, 2,304-point k-mesh for the density of states): 51 to 53 s each on 16 vCPUs (AMD EPYC).", "Of these, the runs added for the analysis of the shells (methods run: r²SCAN) used 14 vCPU-minutes.", "Of these, the runs added for the analysis of the Fermi level (methods run: r²SCAN) used 14 vCPU-minutes.", "A calculation may also rest on runs that weren't added for it."]}}